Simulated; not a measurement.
{"formula": "Tl2AgSbCl6", "space_group": "P2_1/c", "property": "Bader charges", "method": {"name": "r²SCAN+rVV10, with Bader's analysis of the density", "program": "our DFT code", "known_error": "In our tests on over 100 crystals, our DFT code's and VASP's mean charges of an element differed by 0.01 e in the median, and by about 0.3 e at most, in perchlorates, where our DFT code's match a calculation with all the electrons."}, "notes": ["A Bader charge is not an oxidation state: in a salt it's usually smaller, and in an alloy it also counts how the atoms share the space.", "Our own script averages the atoms' charges, and gives any maximum of the density on a bond between two like atoms of a non-metal or metalloid to those atoms.", "The values leave out spin–orbit coupling.", "The remaining notes are on the crystal's structure and ground state.", "r²SCAN+rVV10 puts Cu's and Ag's filled d levels too high, so such a compound's gap is typically 1 to 2 eV too narrow, and can close.", "With spin–orbit coupling a gap in r²SCAN+rVV10 is usually too narrow, so it needn't be nearer the real one than the gap without."], "values": {"mean_charges_e": {"Tl": 0.78, "Ag": 0.65, "Sb": 1.67, "Cl": -0.65}, "mean_basin_volumes_Å3": {"Tl": 31.0, "Ag": 18.5, "Sb": 18.3, "Cl": 29.6}}, "structure": {"cell": {"a": 7.023, "b": 7.551, "c": 12.471, "beta": 123.34}, "sites": [["Tl", "4e", 0.2218, 0.0773, 0.7504], ["Ag", "2a", 0, 0, 0], ["Sb", "2d", 0.5, 0, 0.5], ["Cl", "4e", 0.1488, 0.1907, 0.4604], ["Cl", "4e", 0.2773, 0.6982, 0.4631], ["Cl", "4e", 0.333, 0.0093, 0.2507]], "relaxed_in": "r²SCAN+rVV10", "starting_structure": "a calculated one from the Open Quantum Materials Database"}, "ground_state": {"method": "r²SCAN+rVV10", "program": "our DFT code", "energy_above_hull_meV_per_atom": 11, "magnetic_order": "none"}, "run_times": {"this_property": ["Our DFT code, r²SCAN+rVV10 single point with Bader charges (20 atoms, 72 k-points): 26 s on 16 vCPUs (Intel Xeon)."]}}